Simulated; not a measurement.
{"formula": "Cu7V6O19", "space_group": "P-1", "property": "refractive index and optical absorption", "method": {"name": "r²SCAN+U by independent particles, moved to HSE06's gap, without excitons, local fields, phonons or spin–orbit coupling", "program": "dft", "known_error": "We have no test on magnets, and in our tests on 54 other crystals with direct gaps over 1.2 eV, it missed the refractive index measured below the gap by 3% on average."}, "notes": ["The onsets share the error of HSE06's gap. In our tests on nine magnetic oxides of copper, HSE06's gap was always wider than the measured one, by 1.4 eV on average.", "Coordinates of k are in the reciprocal axes of the conventional cell.", "The remaining notes are on the crystal's structure and ground state.", "r²SCAN binds monovalent Cu in oxides too weakly against divalent Cu and the metal, by about 0.1 eV for each Cu atom in our test against measurement. So it makes Cu₂O unstable against CuO and Cu, though the real one is stable.", "r²SCAN+U can choose the wrong magnetic order, or give one to a crystal that really has none."], "caution": "Some of these results are doubtful; see the notes after them.", "values": {"refractive_index_at_long_wavelengths": 3.15, "electronic_permittivity": 9.94, "refractive_index_at_589_nm": 4.16, "refractive_index_at_589_nm_by_polarisation": {"at 23° from b": 3.89, "at 32° from a": 3.94, "at 45° from c": 4.63}, "birefringence_at_long_wavelengths": 0.265, "birefringence_at_589_nm": 0.742, "abbe_number": null, "onset_of_direct_absorption_at_1_per_μm_eV": 1.72, "onset_above_band_gap_eV": 0.04, "onset_of_direct_absorption_at_10_per_μm_eV": 1.89, "direct_absorption_at_589_nm_per_μm": 11, "efficiency_of_an_ideal_solar_cell_0.5_μm_thick_by_direct_absorption_percent": 27.9}, "structure": {"cell": {"a": 7.716, "b": 7.744, "c": 12.142, "alpha": 92.61, "beta": 92.71, "gamma": 111.29}, "sites": [["Cu", "1a", 0, 0, 0], ["Cu", "1h", 0.5, 0.5, 0.5], ["Cu", "2i", 0.035, 0.3616, 0.8362], ["Cu", "2i", 0.0774, 0.2804, 0.5888], ["Cu", "2i", 0.2384, 0.7638, 0.5635], ["Cu", "2i", 0.2434, 0.7332, 0.9344], ["Cu", "2i", 0.4211, 0.229, 0.9084], ["Cu", "2i", 0.4632, 0.1568, 0.666], ["V", "2i", 0.045, 0.9375, 0.7576], ["V", "2i", 0.1782, 0.4602, 0.3431], ["V", "2i", 0.2201, 0.3811, 0.0963], ["V", "2i", 0.2901, 0.1089, 0.4033], ["V", "2i", 0.3257, 0.0262, 0.1576], ["V", "2i", 0.446, 0.5818, 0.7402], ["O", "2i", 0.0363, 0.8131, 0.8932], ["O", "2i", 0.0445, 0.9757, 0.3689], ["O", "2i", 0.0545, 0.7406, 0.6727], ["O", "2i", 0.0665, 0.9104, 0.1593], ["O", "2i", 0.1269, 0.6164, 0.4225], ["O", "2i", 0.1448, 0.5224, 0.2039], ["O", "2i", 0.1757, 0.4711, 0.9795], ["O", "2i", 0.2238, 0.4327, 0.7242], ["O", "2i", 0.2412, 0.321, 0.4656], ["O", "2i", 0.2535, 0.2447, 0.2503], ["O", "2i", 0.264, 0.1697, 0.0345], ["O", "2i", 0.2687, 0.0817, 0.7737], ["O", "2i", 0.3296, 0.0263, 0.5233], ["O", "2i", 0.3619, 0.9648, 0.2975], ["O", "2i", 0.3745, 0.8708, 0.0767], ["O", "2i", 0.4395, 0.7725, 0.8303], ["O", "2i", 0.4441, 0.5759, 0.3502], ["O", "2i", 0.4571, 0.7072, 0.6125], ["O", "2i", 0.4619, 0.5152, 0.1348]], "relaxed_in": "r²SCAN+U (U = 1 eV on V)", "starting_structure": "a calculated one from the Open Quantum Materials Database"}, "ground_state": {"method": "r²SCAN+U", "program": "dft", "energy_above_hull_meV_per_atom": 6, "magnetic_order": "ferrimagnetic", "kind_of_order_is_decided_in_this_method": false}, "notes_on_the_results": {"notes": ["Every transition is moved up by 1.19 eV, which makes the least direct gap 1.69 eV, as in HSE06. That is also its band gap, to within 0.02 eV.", "The transition across r²SCAN+U's least direct gap, at a point near k = (0.38, −0.1, 0.04), is forbidden or nearly so: its Kane energy 2|p|²/m is under 0.01 eV. The first transition at that point whose mean Kane energy is 1 eV or more lies 1.24 eV higher.", "The polarisations' onsets lie close together: their spread, from where one reaches 1 per μm to where all do, is 0.04 eV.", "Up to 9 eV, the mean ε₂, smoothed by 0.1 eV, has peaks of 18 at 3.0 eV, 4.9 at 6.0 eV and 5.9 at 8.6 eV.", "Light of 589 nm lies above the direct gap, so the index there is the real part of a complex one, which we haven't tested and which can change fast with the wavelength. The mean index rises by 0.3681 from 656 to 486 nm, for an Abbe number of 8.6, which doesn't count, since the crystal absorbs at or near those wavelengths.", "Sunlight (AM1.5G) offers 23.1 mA/cm² above the band gap of 1.68 eV, of which a film 500 nm thick on a mirror, with no reflection at its front, absorbs 22.0. With only the radiative loss of a perfect absorber with that gap, a film's efficiency would be 27.9%. That is as uncertain as the absorption near the edge.", "The shift exceeds the gap that it corrects, so the strength of the absorption near the edge is uncertain. Where that absorption is strong, the index is uncertain too, even at long wavelengths. In a magnet one shift for all transitions is crude, and those within an ion's own shell, which colour many such crystals, are missing.", "The remaining notes are on the crystal's structure and ground state.", "The crystal's relaxation began in space group R-3 with 32 atoms in the primitive cell, and didn't keep that symmetry.", "The magnetic order is undecided, since the states that were compared may fill their orbitals differently. Its opposed Cu moments are equal, as in an antiferromagnet, and it counts as ferrimagnetic only because no symmetry relates their sites.", "Against the structure on which the magnetic orders were first compared, the lowest one's relaxation shifts atoms by up to 0.13 Å.", "The crystal has moments on Cu, which has no U, and in our tests on such compounds the gap in r²SCAN+U was typically a third of HSE06's."]}, "run_times": {"this_property": ["HSE06 single point with band energies (64 atoms, 8 k-points, bands at 9 k-points, spin-polarised): 4.0 min on 32 vCPUs (AMD EPYC).", "r²SCAN+U single point with independent-particle optics (64 atoms, 128 k-points, 32-point k-mesh for the optics, 545 bands, k·p interpolation between the k-points, spin-polarised): 8.3 min on 16 vCPUs (AMD EPYC).", "r²SCAN+U single point with independent-particle optics (64 atoms, 128 k-points, 1 k-point for the optics, 131 empty bands, spin-polarised): 17 min on 32 vCPUs (AMD EPYC).", "Together these used 13 vCPU-hours."]}}